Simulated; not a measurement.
{"formula": "Y6Sn2BiTe3", "space_group": "C2/m", "property": "Bader charges", "method": {"name": "r²SCAN+rVV10, with Bader's analysis of the density", "program": "our DFT code", "known_error": "In our tests on over 100 crystals, our DFT code's and VASP's mean charges of an element differed by 0.01 e in the median, and by about 0.3 e at most, in perchlorates, where our DFT code's match a calculation with all the electrons."}, "notes": ["A Bader charge is not an oxidation state: in a salt it's usually smaller, and in an alloy it also counts how the atoms share the space.", "Our own script averages the atoms' charges, and gives any maximum of the density on a bond between two like atoms of a non-metal or metalloid to those atoms.", "Electrons between the atoms, as in an electride, count as an atom's unless the density has a maximum there.", "The values leave out spin–orbit coupling."], "structure": {"cell": {"a": 19.141, "b": 4.39, "c": 8.785, "beta": 103.16}, "sites": [["Y", "4i", 0.1669, 0, 0.0959], ["Y", "4i", 0.1702, 0, 0.5753], ["Y", "4i", 0.4946, 0, 0.7501], ["Sn", "4i", 0.3332, 0, 0.6665], ["Bi", "2a", 0, 0, 0], ["Te", "2c", 0, 0, 0.5], ["Te", "4i", 0.3353, 0, 0.1661]], "relaxed_in": "r²SCAN+rVV10", "starting_structure": "a calculated one from the Alexandria database"}, "values": {"mean_charges_e": {"Y": 1.69, "Sn": -2.01, "Bi": -1.74, "Te": -1.46}, "mean_basin_volumes_Å3": {"Y": 17.3, "Sn": 42.5, "Bi": 43.2, "Te": 42.4}}, "ground_state": {"method": "r²SCAN+rVV10", "program": "our DFT code", "energy_above_hull_meV_per_atom": 3, "magnetic_order": "none"}, "run_times": {"this_property": ["Our DFT code, r²SCAN+rVV10 single point with Bader charges (12 atoms, 288 k-points): 24 s on 16 vCPUs (AMD EPYC)."]}}